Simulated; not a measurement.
{"formula": "RuMo2Se4", "space_group": "P-1", "property": "point defect", "of": {"defect": "Se vacancy", "site": ["Se", "2i", 0.2769, 0.7873, 0.7835]}, "method": {"name": "r²SCAN supercell at one k-point, searched from several starting structures in PBEsol, corrected for its size, and set against HSE06's band edges", "program": "VASP 6.6.1, with our DFT code for the band edges and the permittivity, and pydefect 0.10.1 for the correction", "known_error": "Seven anion vacancies' levels were 0.6 eV from measured ones on average; formation energies were 0.5 eV off for Schottky and Frenkel pairs, nearly all in halides, and a like calculation of neutral oxygen vacancies was 0.8 eV off."}, "caution": "Some of these results are doubtful; see the notes after them.", "structure": {"cell": {"a": 6.705, "b": 6.709, "c": 6.814, "alpha": 92.14, "beta": 94.38, "gamma": 94.02}, "sites": [["Ru", "2i", 0.0504, 0.4108, 0.238], ["Mo", "2i", 0.0845, 0.7625, 0.448], ["Mo", "2i", 0.2633, 0.4589, 0.5906], ["Se", "2i", 0.1222, 0.285, 0.8825], ["Se", "2i", 0.2304, 0.1311, 0.3809], ["Se", "2i", 0.2769, 0.7873, 0.7835], ["Se", "2i", 0.3705, 0.6265, 0.2716]], "relaxed_in": "r²SCAN", "starting_structure": "a calculated one from the Materials Project"}, "values": {"host_band_gap_eV": 0.91, "stable_charges": [0], "transition_levels": [], "formation_energy_with_fermi_level_at_valence_band_top_eV": {"+1": 1.73, "0": 1.69}, "formation_energy_with_fermi_level_in_mid_gap_eV": 1.69, "growth_for_these_energies": {"favours_the_defect": "most", "chemical_potentials_from_elements_at_0_K_eV": {"Se": -1.16}, "in_equilibrium_with": ["elemental Mo", "solid MoRu₃ from the Materials Project"]}, "opposite_growth": {"chemical_potentials_from_elements_at_0_K_eV": {"Se": -0.67}, "in_equilibrium_with": ["solid MoSe₂ from the Materials Project", "solid RuSe₂ from the Materials Project"], "adds_to_formation_energy_eV": 0.49}}, "ground_state": {"method": "r²SCAN", "program": "our DFT code", "energy_above_hull_meV_per_atom": 0, "magnetic_order": "none"}, "notes_on_the_results": {"notes": ["Charges from +2 to −2 were calculated, in a supercell of 56 atoms whose images lie 10.9 Å apart. There, at one mean-value k-point, away from Γ, VASP relaxed twelve defect structures with PBEsol, and then, with r²SCAN, the best at each charge that the defect held. A relaxation stops, often at its first step in the second functional, once it is predicted to gain under 4 meV more in the first or 8 meV in the second, and that gain is counted. One that runs out of steps may have up to 50 meV left. The size correction (after Kumagai and Oba) uses a static permittivity of 13.6 to 18.0 by axis. Of three sites it is on the one that is lowest at a charge of 0, by 0.22 and 0.48 eV in PBEsol. Its other charges were started only there, and on another site its levels may differ. Of the four sites that Se has, only three were calculated.", "Aligned by the mean electrostatic potential, HSE06's valence-band top lies 0.16 eV below r²SCAN's, and its conduction-band bottom 0.16 eV above r²SCAN's, whose gap is 0.59 eV with the supercell's settings. Unless it is said below, a deep level stays put while those edges move, so its depth changes by that edge's shift.", "The defect is neutral at every Fermi level, with no level in the gap. No positive state was found to be stable in the gap (though the crossing (+1/0) lies only 0.04 eV inside the valence band).", "At a charge of 0, its nearest Ru (at first 2.48 Å away) moves about 0.05 Å inwards, and its 2 nearest Mo (at first 2.52 Å away) move by under 0.05 Å on average.", "At a charge of +1, where it isn't stable, the last carriers may be the band's own, which only so small a cell holds near the defect.", "The remaining notes are on the crystal's structure and ground state.", "At its size, the gap in r²SCAN is typically 20 to 40% too narrow, by our tests, and can be under half the real one."]}, "run_times": {"this_property": ["Our DFT code, r²SCAN single point (14 atoms, 36 k-points): 13 s on 4 vCPUs (AMD EPYC).", "Our DFT code, HSE06 single point with band energies (14 atoms, 48 k-points, bands at 1 k-point): 6.0 min on 16 vCPUs (AMD EPYC).", "Our DFT code, HSE06 single point (14 atoms, 48 k-points): 3.4 min on 16 vCPUs (Intel Xeon).", "Our DFT code, r²SCAN single point with band energies (14 atoms, 72 k-points, bands at 4 k-points): 12 s on 16 vCPUs (Intel Xeon).", "Our DFT code, r²SCAN DFPT Γ-point phonons, permittivity and Born charges with their ground state (14 atoms, 128 k-points, further k-points of its own for the field's response): 6.6 min on 16 vCPUs (AMD EPYC).", "pydefect, finite-size charge corrections, 9 runs: 1 to 2 s each on 4 vCPUs (Intel Xeon), summing to 17 s.", "Its runs, timed or not, include those on the perfect crystal, and any on an element, but not those behind its hull of competing phases."]}}